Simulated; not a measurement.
{"formula": "La10Sn4O3", "space_group": "I4/mmm", "property": "optical response and colour of a metal", "method": {"name": "r²SCAN", "program": "dft", "known_error": "In our tests on 21 metals, its reflectance near 633 nm missed the measured one by 4 percentage points in the median, but by 19 to 28 in copper, TiN and AuAl₂, and in an earlier test by 38 in VN."}, "notes": ["The spectrum is that of independent particles, without local fields or spin–orbit coupling. The free electrons' damping isn't calculated, but taken as 0.1 eV. The transitions between bands are smeared by 0.1 eV, and their lifetimes, which would smooth peaks and dips, are left out.", "A reflectance is a flat surface's at normal incidence, and the colour is that of its mirror reflection in daylight. They and ε are means over polarisations. The film is free-standing and has that mean ε, and the sunlight is AM1.5G. The sphere is far smaller than the wavelength, and a value for a range is a mean over photon energy. The dip is the lowest clear local minimum from 390 to 750 nm, and its place is only rough.", "r²SCAN misplaces the f levels of La, so the transitions from or to them are unreliable.", "The lowest plasmon is taken as the first energy at which ε₁ rises through zero with an ε₂ under 2, or under 5 if that zero is sharp. The strongest peak of energy loss can lie far higher. Over 8 eV ε₁ often grazes zero, so the plasmon can be many eV wide, and another zero could have counted. Its energy hasn't been tested against measurement."], "values": {"unscreened_plasma_energy_of_free_electrons_eV": 3.14, "least_unscreened_plasma_energy_over_polarisations_eV": 1.87, "polarisation_of_plasmon_and_onset": "across c", "lowest_plasmon_eV": 8.72, "interband_onset_eV": null, "reflectance_percent": {"450 nm": 42, "550 nm": 46, "633 nm": 49, "650 nm": 49}, "permittivity_at_633_nm": {"ε1": -0.13, "ε2": 15}, "dip_in_reflectance": {"wavelength_nm": 490, "reflectance_percent": 39}, "interband_ε2": {"0.5 eV": 64, "0.75 eV": 25, "1 eV": 15, "1.25 eV": 12, "1.5 eV": 17, "2 eV": 14, "3 eV": 11, "5 eV": 7.9}, "plasmonic_quality_−ε1/ε2_at_633_nm": 0.01, "colour_CIELAB": {"L*": 73, "a*": 3, "b*": 4, "C*": 5}, "sunlight_absorbed_by_an_opaque_piece_percent": 48, "daylight_through_a_10_nm_film_percent": 36, "width_of_hyperbolic_range_eV": 0.0, "absorption_of_a_small_sphere_in_water_um2_per_um3": {"400 to 700 nm": 20, "700 to 1350 nm": 8.6}, "mean_interband_ε2_from_800_to_2500_nm": 22}, "structure": {"cell": {"a": 5.006, "c": 37.282}, "sites": [["La", "4c", 0, 0.5, 0], ["La", "4e", 0, 0, 0.0682], ["La", "4e", 0, 0, 0.2125], ["La", "8g", 0, 0.5, 0.1358], ["Sn", "4e", 0, 0, 0.301], ["Sn", "4e", 0, 0, 0.4317], ["O", "2a", 0, 0, 0], ["O", "4e", 0, 0, 0.1389]], "relaxed_in": "r²SCAN", "starting_structure": "a calculated one from the Alexandria database"}, "ground_state": {"method": "r²SCAN", "program": "dft", "energy_above_hull_meV_per_atom": 23, "magnetic_order": "none"}, "notes_on_the_results": {"notes": ["The DFT code found the electrons' ground state again for the spectrum, with its own PAW datasets, at the structure that an earlier build had relaxed. The spectrum's ε₁ includes, at each photon energy, the part from the empty bands above those that are summed, and from the atoms' cores where their datasets allow that.", "The free electrons' plasma energy is 3.14 eV (3.6 across c and 1.9 along c). The plasmon is given for light polarised across c, where the crystal conducts best. That polarisation's ε₁ first rises through zero at 1.26 eV, but with an ε₂ of 13 that is too damped to count as a plasmon. The lowest zero that is sharp, or has little loss, is the plasmon at 8.72 eV.", "Up to 8 eV, the mean ε₂ of the transitions between bands has a local peak of 17 at 1.5 eV. For light polarised across c, the ε₂ of the transitions between bands is already over 1 at 0.3 eV, the lowest energy that is looked at, so no onset is given. A clear window, in which it stays under 1 just above the plasmon, is looked for only where the plasmon lies under 5 eV.", "At 633 nm, by axis, ε is 0.16 + 15i across c and −0.71 + 15i along c.", "The absorption of a small sphere of it in water has no strong, clear peak between 0.5 and 5 eV, but rises to 57 μm² per μm³ by 5 eV. The sphere's plasmon needs ε₁ near −3.5 and a small ε₂.", "From 3.56 eV to 4.57 eV, ε₁ is negative for one polarisation and positive for another, and that is the widest of several such stretches. But to count as hyperbolic it has to be larger in size than ε₂ in both, and no such range is 0.05 eV wide. Within that stretch it comes nearest at 4.39 eV, where ε is −0.74 + 7.0i across c and 0.72 + 6.1i along c."]}, "run_times": {"this_property": ["r²SCAN single point with independent-particle optics (17 atoms, 144 k-points, 252 empty bands, k·p interpolation between the k-points): 49 s on 16 vCPUs (Intel Xeon)."]}}